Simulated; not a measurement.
{"formula": "C13H12Cl2O6Zn", "space_group": "P-1", "property": "spin–orbit splittings at the band edges", "method": {"name": "r²SCAN with spin–orbit coupling", "program": "dft", "known_error": "In our tests on 11 semiconductors with no atom heavier than tellurium, r²SCAN's split-off energies were typically 5% under the measured ones (in Carrier and Wei, arXiv:cond-mat/0403409), while its gaps are usually too narrow, and its spin splittings have had only one test against measurement (Sakano et al., arXiv:1205.3005)."}, "notes": ["The bands, and so the gap, were made self-consistent with spin–orbit coupling, with no atom moved.", "The crystal has an inversion, which with time reversal keeps every level twofold, so no band's spins are split.", "Coordinates of k are in the reciprocal axes of the conventional cell.", "The remaining notes are on the crystal's structure and ground state.", "In a crystal of molecules, the gap in r²SCAN+rVV10 was typically 35 to 45% narrower than by G₀W₀ in our tests."], "caution": "The crystal's structure or ground state is in some doubt; see the notes after the results.", "values": {"r²SCAN_gap_without_the_coupling_eV": 2.59, "r²SCAN_gap_with_the_coupling_eV": 2.59, "valence_top_at": "zone-boundary point k = (0.5, −0.5, 0)", "conduction_bottom_at": "zone-boundary point k = (0, 0.5, 0)", "valence_spin_splitting_meV": 0, "valence_spin_splitting_coefficient_α_eV_Å": 0, "conduction_spin_splitting_meV": 0, "conduction_spin_splitting_coefficient_α_eV_Å": 0}, "structure": {"cell": {"a": 7.297, "b": 7.479, "c": 14.488, "alpha": 104.85, "beta": 97.55, "gamma": 105.33}, "sites": [["Zn", "2i", 0.0977, 0.0174, 0.106], ["H", "2i", 0.0025, 0.511, 0.2085], ["H", "2i", 0.0381, 0.1563, 0.7092], ["H", "2i", 0.0537, 0.7615, 0.6868], ["H", "2i", 0.0854, 0.0117, 0.5996], ["H", "2i", 0.2079, 0.4478, 0.2475], ["H", "2i", 0.2304, 0.6962, 0.2579], ["H", "2i", 0.2357, 0.846, 0.8602], ["H", "2i", 0.317, 0.2791, 0.4455], ["H", "2i", 0.352, 0.5266, 0.8704], ["H", "2i", 0.3985, 0.0886, 0.4661], ["H", "2i", 0.4687, 0.8196, 0.0199], ["H", "2i", 0.4424, 0.6703, 0.4881], ["C", "2i", 0.101, 0.1568, 0.6453], ["C", "2i", 0.125, 0.3511, 0.0366], ["C", "2i", 0.1592, 0.5459, 0.2127], ["C", "2i", 0.1773, 0.3484, 0.9438], ["C", "2i", 0.2009, 0.5188, 0.1137], ["C", "2i", 0.2086, 0.7858, 0.7073], ["C", "2i", 0.3053, 0.5216, 0.9378], ["C", "2i", 0.3102, 0.8327, 0.8], ["C", "2i", 0.3721, 0.6808, 0.0175], ["C", "2i", 0.3959, 0.1569, 0.2665], ["C", "2i", 0.4435, 0.2277, 0.4504], ["C", "2i", 0.487, 0.1372, 0.1831], ["C", "2i", 0.5127, 0.2053, 0.3579], ["O", "2i", 0.0003, 0.1906, 0.0417], ["O", "2i", 0.1062, 0.1939, 0.8715], ["O", "2i", 0.2082, 0.1262, 0.2516], ["O", "2i", 0.3218, 0.681, 0.1028], ["O", "2i", 0.2931, 0.7671, 0.6307], ["O", "2i", 0.3802, 0.0915, 0.0981], ["Cl", "2i", 0.0202, 0.7334, 0.4286], ["Cl", "2i", 0.3534, 0.285, 0.6862]], "relaxed_in": "r²SCAN+rVV10", "starting_structure": "a measured one from the Crystallography Open Database"}, "ground_state": {"method": "r²SCAN+rVV10", "program": "dft", "energy_above_hull_meV_per_atom": 298, "magnetic_order": "none"}, "notes_on_the_results": {"notes": ["Without the coupling, neither edge is a threefold level that lies clear of the other bands, so no split-off energy is given.", "The remaining notes are on the crystal's structure and ground state.", "The crystal's relaxation moved far from the starting structure.", "Its volume ends 6% smaller than in the measured structure from which it began. The calculation leaves out thermal and zero-point expansion."]}, "run_times": {"this_property": ["r²SCAN single point, 2 runs (68 atoms): 9 s (18 k-points) and 32 s (75 k-points) on 16 vCPUs.", "r²SCAN single point with band energies, 2 runs (68 atoms, 18 k-points): 31 s (bands at 74 k-points) and 33 s (bands at 37 k-points) on 16 vCPUs.", "r²SCAN+SOC single point with band energies (68 atoms, 18 k-points, with a search for the band edges over many further k-points): 82 s on 16 vCPUs (Intel Xeon).", "Together these used 50 vCPU-minutes."]}}